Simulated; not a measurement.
{"formula": "BaGaSb", "space_group": "P3m1", "property": "Bader charges", "method": {"name": "r²SCAN+rVV10, with Bader's analysis of the density", "program": "our DFT code", "known_error": "In our tests on over 100 crystals, our DFT code's and VASP's mean charges of an element differed by 0.01 e in the median, and by about 0.3 e at most, in perchlorates, where our DFT code's match a calculation with all the electrons."}, "notes": ["A Bader charge is not an oxidation state: in a salt it's usually smaller, and in an alloy it also counts how the atoms share the space.", "Our own script averages the atoms' charges, and gives any maximum of the density on a bond between two like atoms of a non-metal or metalloid to those atoms.", "The values leave out spin–orbit coupling."], "caution": "The crystal's structure or ground state is in some doubt; see the notes after the results.", "values": {"mean_charges_e": {"Ba": 1.23, "Ga": -0.22, "Sb": -1.01}, "mean_basin_volumes_Å3": {"Ba": 28.9, "Ga": 25.4, "Sb": 41.1}}, "structure": {"cell": {"a": 4.557, "c": 5.302}, "sites": [["Ba", "1a", 0, 0, 0], ["Ga", "1b", "1/3", "2/3", 0.3628], ["Sb", "1c", "2/3", "1/3", 0.5585]], "relaxed_in": "r²SCAN+rVV10", "starting_structure": "a calculated one from the Alexandria database"}, "ground_state": {"method": "r²SCAN+rVV10", "program": "our DFT code", "energy_above_hull_meV_per_atom": 60, "magnetic_order": "none"}, "notes_on_the_results": {"notes": ["The remaining notes are on the crystal's structure and ground state.", "In r²SCAN+rVV10, a gap as narrow as this crystal's is often half the real one, or less."]}, "run_times": {"this_property": ["Our DFT code, r²SCAN+rVV10 single point with Bader charges (3 atoms, 448 k-points): 8 s on 4 vCPUs (AMD EPYC)."]}}